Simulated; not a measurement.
{"formula": "C8H11NO7", "space_group": "P-1", "property": "surface energy and band edges", "of": {"face": "(1 0 -1)", "termination": "H, with H2O at 0.77 Å beneath it as cut"}, "method": {"name": "r²SCAN+rVV10 on a slab, with HSE06 for the band edges that are marked so", "program": "dft", "known_error": "In our tests on ten faces, ionisation energies were on average 0.4 eV off in HSE06 and 0.8 in r²SCAN, and up to 1.1 and 1.7 too low (MgO), and seven faces' affinities 0.3 and 0.4 eV off on average, and up to 0.9 and 1.2; the surface energy is untested."}, "notes": ["Layers, chains or molecules can stay where the learned potential left them, with forces under the limit, so the outer atoms' moves are unsure.", "The cut breaks only hydrogen bonds, 2.7 H···O (1.85 Å) per nm², for the two new faces together.", "The slab is bare and stoichiometric. A learned potential (PET-OMat) chose its cut and starting positions, from which r²SCAN+rVV10 relaxed it, with its middle held. A reconstruction may have been missed.", "The remaining notes are on the crystal's structure and ground state.", "The gap in r²SCAN+rVV10 is typically 20 to 30% too narrow, by our tests."], "values": {"surface_energy_J_per_m2": 0.18, "ionisation_energy_eV": 5.35, "electron_affinity_eV": 3.4, "ionisation_energy_hse06_eV": 5.76, "electron_affinity_hse06_eV": 3.06, "gap_at_face_eV": 1.95, "tensile_surface_stress_averaged_over_directions_N_per_m": 0.2, "outer_atoms_move_out_from_slab_middle_A": {"H": -0.41}}, "structure": {"cell": {"a": 6.582, "b": 8.942, "c": 9.278, "alpha": 100.55, "beta": 109.94, "gamma": 112.3}, "sites": [["C", "2i", 0.0403, 0.2101, 0.3066], ["C", "2i", 0.175, 0.3838, 0.4347], ["C", "2i", 0.1869, 0.5286, 0.395], ["C", "2i", 0.2908, 0.4024, 0.6004], ["C", "2i", 0.3095, 0.6914, 0.5167], ["C", "2i", 0.4136, 0.5642, 0.7219], ["C", "2i", 0.4265, 0.7096, 0.6826], ["C", "2i", 0.4343, 0.1168, 0.1861], ["H", "2i", 0.0861, 0.238, 0.7687], ["H", "2i", 0.1008, 0.5144, 0.2673], ["H", "2i", 0.1284, 0.8157, 0.165], ["H", "2i", 0.123, 0.3844, 0.9327], ["H", "2i", 0.1511, 0.2063, 0.9456], ["H", "2i", 0.1805, 0.9315, 0.9255], ["H", "2i", 0.1931, 0.1626, 0.5396], ["H", "2i", 0.3005, 0.7067, 0.0042], ["H", "2i", 0.4075, 0.9289, 0.5782], ["H", "2i", 0.4387, 0.6815, 0.1607], ["H", "2i", 0.4979, 0.5772, 0.8492], ["O", "2i", 0.0421, 0.0824, 0.3404], ["O", "2i", 0.0808, 0.8004, 0.843], ["O", "2i", 0.2828, 0.2641, 0.6448], ["O", "2i", 0.2991, 0.6191, 0.0519], ["O", "2i", 0.3112, 0.8269, 0.4726], ["O", "2i", 0.3126, 0.1032, 0.0399], ["O", "2i", 0.4391, 0.9893, 0.224], ["N", "2i", 0.0574, 0.2549, 0.8709]], "relaxed_in": "r²SCAN+rVV10", "starting_structure": "a measured one from the Crystallography Open Database", "slab": {"atoms": 162, "thickness_A": 17.8, "surface_cell": {"a": 8.94, "b": 9.37, "gamma": 116.6}}}, "ground_state": {"method": "r²SCAN+rVV10", "program": "dft", "energy_above_hull_meV_per_atom": 108, "magnetic_order": "none"}, "notes_on_the_results": {"notes": ["Another cut of this face gives 0.15 J/m²."]}, "run_times": {"this_property": ["The learned potential PET-OMat, first guess at the structure, which DFT may not use (54 atoms): 27 s on 4 vCPUs (Intel Xeon).", "The learned potential PET-OMat, screening and relaxations of candidate slabs, 4 runs: from 6.9 min (at most 128 atoms, 1 face) to 22 min (at most 200 atoms, 7 faces) on 16 vCPUs, summing to 48 min.", "r²SCAN+rVV10 relaxation in a fixed cell, 8 runs (cell with vacuum): from 20 s (108 atoms, 4 k-points, 10 steps) to 96 s (162 atoms, 4 k-points, 11 steps) on 16 vCPUs, summing to 7.9 min.", "r²SCAN+rVV10 single point, 15 runs: from 6 s (54 atoms, 45 k-points) to 58 s (162 atoms, 9 k-points, cell with vacuum) on 16 vCPUs, summing to 6.5 min.", "r²SCAN+rVV10 single point with band energies, 5 runs: from 7 s (54 atoms, 24 k-points, bands at 1 k-point) to 1.7 min (162 atoms, 9 k-points, bands at 17 k-points, cell with vacuum) on 16 vCPUs, summing to 4.4 min.", "HSE06 single point with band energies (54 atoms, 24 k-points, bands at 1 k-point): 23 s on 32 vCPUs (Intel Xeon).", "HSE06 single point, 4 runs (108 atoms, 4 k-points, cell with vacuum): 43 s to 1.9 min each on 16 vCPUs, summing to 4.7 min.", "Together these used 19 vCPU-hours.", "These runs were for 4 cuts of its faces together."]}}